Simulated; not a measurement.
{"formula": "Ru2CrGe", "space_group": "P4/mmm", "property": "relaxed structure and formation energy", "method": {"name": "r²SCAN", "program": "dft", "known_error": "On magnetic metals in our tests, it missed measured formation enthalpies by 0.08 eV per atom and volumes by 2% on average. Its competing phases and elements may have used any of our builds. Put on one zero, their energies agreed within 0.13 meV per atom in nine of ten, but about one magnetic run in fifty ended in another state."}, "notes": ["A learned potential took the relaxation's first steps, and DFT finished it. No distortion of lower symmetry was looked for, except any that an order of spins or orbitals brings, so the crystal may be unstable against one.", "The hull is built from a list of measured and predicted phases of these elements, in the same method. Most of those were relaxed by a learned potential and then loosely by DFT, which in a few left the potential's cell as it was.", "In our tests the cohesive energies of 22 transition metals missed by 0.4 eV per atom on average, and a compound carries its elements' errors in proportion.", "The states at the Fermi level are averaged over about 0.1 eV.", "The formation energy is relative to hcp Ru, antiferromagnetic bcc Cr and diamond Ge.", "r²SCAN puts the magnetic metals Cr, Fe and Co too low in energy beside many of their compounds, so one that has been made can seem unstable, most of all where that element is among its competing phases. In our tests, the formation energies of CoSb, Co₂P, Zr₂Co, HfCo₂, FeGe, FeSi and Cr₃Si lay about 0.1 to 0.2 eV per atom above measured ones, but those of Pt's alloys with Cr or Fe (CrPt₃, FePt, FePt₃ and Fe₃Pt) lay about as far below.", "r²SCAN can give a metal moments that are too large, or that the real one lacks, and can choose the wrong order."], "structure": {"cell": {"a": 4.223, "c": 3.004}, "sites": [["Ru", "2e", 0, 0.5, 0.5], ["Cr", "1a", 0, 0, 0], ["Ge", "1c", 0.5, 0.5, 0]], "relaxed_in": "r²SCAN", "before_relaxation": {"source": "a calculated one from the Open Quantum Materials Database", "space_group": "P4/mmm", "cell": {"a": 4.254, "c": 3.004}, "sites": [["Ru", "2e", 0, 0.5, 0.5], ["Cr", "1a", 0, 0, 0], ["Ge", "1c", 0.5, 0.5, 0]]}}, "values": {"formation_energy_eV_per_atom": -0.196, "energy_above_hull_meV_per_atom": 105, "cohesive_energy_eV_per_atom": 5.19, "band_gap_eV": 0.0, "states_at_fermi_level_per_eV_per_atom": 0.28, "unenhanced_sommerfeld_coefficient_mJ_per_K2_per_mol_of_atoms": 0.67, "density_g_per_cm3": 10.13, "volume_Å3_per_atom": 13.39, "magnetic_order": "antiferromagnetic", "kind_of_order_is_decided_in_this_method": true, "net_moment_μB_per_formula_unit": 0.0, "dimensions_of_bonding": 3, "is_polar": false, "nearest_neighbours_Å": {"Ru–Cr": 2.59, "Ru–Ge": 2.59}, "neighbours": {"Ru": "4 Cr at 2.59 Å, 4 Ge at 2.59 Å and 6 Ru (4 at 2.99 and 2 at 3.00 Å)", "Cr": "8 Ru at 2.59 Å, 4 Ge at 2.99 Å and 2 Cr at 3.00 Å", "Ge": "8 Ru at 2.59 Å, 4 Cr at 2.99 Å and 2 Ge at 3.00 Å"}, "lowest_mixture_of_other_formulas": [{"formula": "Ru2Ge3", "space_group": "Pbcn", "share_of_atoms": 0.417, "formation_energy_eV_per_atom": -0.326, "structure_is_from": "the Materials Project"}, {"formula": "Ru", "share_of_atoms": 0.333}, {"formula": "Cr", "share_of_atoms": 0.25}], "energy_above_that_mixture_meV_per_atom": -60}, "notes_on_the_results": {"notes": ["The crystal lies 105 meV per atom above another structure of this formula, one from the Materials Project in space group Fm-3m. That structure has a formation energy of −0.301 eV per atom and 13.2 Å³ per atom, and is listed with 4 atoms in its primitive cell. On its own mesh of k-points, that structure's gap is 0.1 eV in r²SCAN (a full calculation may find another magnetic order, and a gap that differs by about 1 eV).", "Its electrons could fill whole bands, but these overlap the next by at least 1.09 eV."]}, "run_times": {"relaxation_and_ground_state": ["The learned potential PET-OMat, first guess at the structure, which DFT may not use (4 atoms): 9 s on 4 vCPUs (AMD EPYC).", "r²SCAN single point, 12 runs: from 6 s (4 atoms, 588 k-points, light settings) to 36 s (8 atoms, 864 k-points, spin-polarised) on 4 vCPUs (Intel Xeon), summing to 3.3 min.", "r²SCAN single point (16 atoms, 144 k-points, spin-polarised, light settings): 14 s on 16 vCPUs (Intel Xeon).", "r²SCAN relaxation (4 atoms, 686 k-points, spin-polarised, 4 steps): 15 s on 4 vCPUs (Intel Xeon).", "r²SCAN relaxation, 3 runs (spin-polarised, 4 steps): from 7 s (8 atoms, 384 k-points) to 22 s (4 atoms, 3,630 k-points) on 16 vCPUs, summing to 40 s.", "r²SCAN single point with band energies (8 atoms, 864 k-points, bands at 197 k-points, spin-polarised): 20 s on 16 vCPUs (Intel Xeon).", "Together these used 35 vCPU-minutes."]}}